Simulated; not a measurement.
{"formula": "Cd2TeSe", "space_group": "P3m1", "property": "dielectric response", "method": {"name": "r²SCAN perturbation theory for the field, and r²SCAN+rVV10 finite displacements for the vibrations, at 0 K", "program": "dft", "known_error": "In our tests against measurements, in r²SCAN, electronic permittivities of main-group and closed-shell compounds were typically 4% too high (65 crystals), and static ones under 20 were 4% off (85, mostly measured at room temperature)."}, "notes": ["In our tests on crystals that have gaps under 1.5 eV and no Pb or Bi, the electronic permittivity was up to 40% off.", "The indices and the reflectance, at normal incidence, hold well below the gap and above the vibrations, and the polarisability is by Clausius and Mossotti's relation. A single permittivity is a mean over directions, and the single index and the reflectance follow from the mean electronic permittivity. The principal indices are listed lowest first, and the birefringence is their spread.", "Tensors have x along a and y in the plane of a and b, and a Born tensor is that of the atom at its site's listed position, with a row for each direction of the field. An element's sites are numbered in the structure's order.", "The listed frequencies are harmonic, at Γ and transverse, with each degenerate set given once. Stability away from Γ wasn't calculated.", "The static permittivity is for a cell that keeps its shape, so it leaves out any part from a piezoelectric strain.", "The values leave out spin–orbit coupling.", "The remaining notes are on the crystal's structure and ground state.", "Without spin–orbit coupling, a narrow gap in r²SCAN+rVV10 of a compound of Sb, Te, Hg or Tl can be too wide as well as too narrow.", "With spin–orbit coupling a gap in r²SCAN+rVV10 is usually too narrow, so it needn't be nearer the real one than the gap without."], "caution": "Some of these results are doubtful; see the notes after them.", "values": {"static_permittivity": 10.2, "electronic_permittivity": 7.01, "ionic_permittivity": 3.17, "refractive_index": 2.65, "principal_refractive_indices": [2.64, 2.64, 2.663], "birefringence": 0.023, "reflectance_below_the_gap": 0.204, "electronic_polarisability_Å3_per_formula_unit": 20.0, "static_permittivity_tensor": [[10.0, 0, 0], [0, 10.0, 0], [0, 0, 10.5]], "electronic_permittivity_tensor": [[6.97, 0, 0], [0, 6.97, 0], [0, 0, 7.09]], "born_charges_e": [{"site": "Cd1", "mean": 2.27, "tensor": [[2.24, 0, 0], [0, 2.24, 0], [0, 0, 2.33]]}, {"site": "Cd2", "mean": 2.14, "tensor": [[2.08, 0, 0], [0, 2.08, 0], [0, 0, 2.25]]}, {"site": "Te", "mean": -2.05, "tensor": [[-1.99, 0, 0], [0, -1.99, 0], [0, 0, -2.18]]}, {"site": "Se", "mean": -2.35, "tensor": [[-2.33, 0, 0], [0, -2.33, 0], [0, 0, -2.4]]}], "infrared_active_frequencies_cm-1": [28, 115, 143, 150, 157, 177], "permittivity_that_each_adds": [0.0, 0.06, 0.75, 1.04, 0.99, 0.33], "other_optical_frequencies_cm-1": [], "highest_polar_longitudinal_frequency_cm-1": 196}, "measured": ["Measured on CdSe0.5Te0.5 (alloy, wurtzite, P63mc): zone-centre LO phonon 157 cm⁻¹ (single crystal, 300 K, CdTe-like mode, average of A1 and E1, far-infrared reflectivity)."], "structure": {"cell": {"a": 4.459, "c": 7.303}, "sites": [["Cd", "1a", 0, 0, 0], ["Cd", "1b", "1/3", "2/3", 0.4678], ["Te", "1a", 0, 0, 0.613], ["Se", "1b", "1/3", "2/3", 0.1059]], "relaxed_in": "r²SCAN+rVV10", "starting_structure": "a calculated one from the Materials Project"}, "ground_state": {"method": "r²SCAN+rVV10", "program": "dft", "energy_above_hull_meV_per_atom": 21, "magnetic_order": "none"}, "notes_on_the_results": {"notes": ["The least direct gap is only 0.64 eV in r²SCAN, whose gaps are usually too narrow, so the electronic permittivity and the figures that follow from it may be too large. In our tests r²SCAN's ε∞ was 7% above measurement in GaAs, but 29% in Cu₂O, whose band edge has d states.", "Of the 3.17 that the ions add to the mean permittivity, 1.04 comes from the vibration at 150 cm⁻¹ (kinetic energy 51% Cd and 48% Te), 0.99 from that at 157 cm⁻¹ (62% Se and 37% Cd) and 0.75 from that at 143 cm⁻¹ (61% Te and 39% Cd). The polar vibrations' mean frequency, weighted by what each adds and taken over inverse squares, is 153 cm⁻¹.", "The lowest optical vibration's kinetic energy is 60% Cd, 21% Te and 19% Se, and the highest one's 67% Se and 29% Cd.", "The remaining notes are on the crystal's structure and ground state.", "Another structure of this formula, one from the Materials Project in space group P-4m2, lies 6 meV per atom below the crystal."]}, "run_times": {"this_property": ["r²SCAN+rVV10 finite-difference Γ-point phonons with their ground state (4 atoms, 375 k-points): 35 s on 16 vCPUs (AMD EPYC).", "r²SCAN DFPT permittivity and Born charges with their ground state (4 atoms, 375 k-points, further k-points of its own for the field's response): 22 s on 16 vCPUs (AMD EPYC).", "Together these used 15 vCPU-minutes."]}}